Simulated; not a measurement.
{"material": "amorphous Sb₃₆As₂₈Se₃₆", "nominal_atomic_percent": {"As": 28.0, "Sb": 36.0, "Se": 36.0}, "how_its_cells_were_made": "A learned potential (a NEP) cooled 6 melts of about 100 atoms (starting temperature 1200 K) at 0.7 K/ps, under 0.3 GPa, and another, PET-MAD, annealed them. VASP, in r²SCAN+rVV10 without spin, then relaxed each glass's atoms and volume at 0 K. The melts were cooled under a load, which was chosen to bring six trial glasses near their measured densities. So fast a quench leaves more disorder than a real glass has, and the composition may really crystallise or unmix.", "cell": "Number 2 of 6. One cell's values scatter about the glass's.", "atoms_in_the_cell": {"As": 28, "Sb": 36, "Se": 36}, "structure": {"method": "A learned potential's quench, last relaxed in r²SCAN+rVV10 by our DFT code.", "cubic_cell_side_angstrom": 14.255, "positions_angstrom": {"As": [[12.3, 11.41, 12.32], [5.26, 10.45, 10.3], [10.28, 3.71, 9.57], [4.0, 2.63, 7.4], [13.95, 10.67, 14.03], [10.39, 12.19, 5.8], [4.5, 6.42, 6.24], [13.43, 12.82, 8.2], [13.45, 9.28, 10.63], [11.48, 13.45, 13.54], [9.2, 0.84, 11.55], [9.38, 12.25, 14.15], [10.34, 10.13, 13.17], [10.97, 0.58, 2.99], [14.19, 11.77, 4.55], [4.62, 1.98, 3.26], [10.34, 4.17, 2.1], [8.35, 5.2, 1.14], [1.07, 10.93, 10.4], [12.08, 5.14, 0.62], [0.0, 7.65, 8.86], [3.79, 4.99, 12.83], [13.35, 9.11, 7.1], [7.72, 0.34, 5.14], [5.52, 13.8, 8.45], [9.21, 14.04, 7.02], [1.58, 11.68, 12.81], [8.98, 9.88, 11.13]], "Sb": [[2.43, 9.44, 4.04], [7.8, 12.36, 8.65], [8.36, 2.73, 4.1], [2.31, 4.69, 7.04], [0.77, 1.21, 3.59], [4.49, 3.51, 9.93], [9.11, 7.2, 10.61], [3.47, 6.68, 3.78], [10.0, 1.8, 0.79], [0.85, 11.11, 7.0], [11.78, 10.72, 8.57], [12.0, 1.68, 9.21], [9.23, 7.76, 1.07], [12.63, 13.63, 5.72], [12.17, 5.91, 8.32], [9.14, 12.96, 3.47], [4.92, 12.07, 1.98], [0.65, 4.11, 10.65], [8.19, 2.79, 8.2], [4.0, 12.78, 10.41], [6.66, 10.12, 12.55], [4.15, 7.23, 0.07], [6.12, 1.92, 13.49], [11.61, 5.77, 5.29], [1.93, 1.0, 8.13], [2.11, 1.16, 14.08], [6.65, 8.62, 8.18], [10.59, 4.0, 12.29], [4.75, 0.25, 5.39], [0.04, 4.65, 2.02], [6.68, 9.0, 3.83], [0.07, 8.14, 13.12], [12.53, 9.71, 4.25], [7.21, 6.29, 6.4], [12.63, 13.1, 1.69], [2.95, 8.97, 10.21]], "Se": [[2.41, 2.21, 10.93], [11.8, 7.42, 1.31], [6.99, 10.44, 1.73], [4.98, 12.01, 4.53], [7.22, 1.33, 10.22], [1.41, 4.99, 13.11], [3.11, 10.2, 1.65], [11.32, 6.56, 11.79], [2.57, 3.14, 3.86], [2.99, 5.61, 9.45], [6.3, 7.56, 12.88], [0.25, 8.27, 3.23], [0.57, 13.86, 12.57], [7.59, 10.55, 6.77], [5.91, 3.64, 4.51], [13.08, 2.3, 11.52], [10.22, 7.67, 8.21], [2.19, 13.93, 2.01], [7.91, 13.23, 12.47], [13.79, 2.26, 1.14], [6.89, 5.04, 8.69], [10.68, 13.87, 10.14], [9.1, 8.05, 3.69], [11.25, 10.96, 2.26], [2.63, 8.8, 12.82], [0.24, 2.94, 7.73], [3.79, 12.16, 7.86], [4.58, 3.66, 0.46], [4.42, 14.21, 13.34], [13.51, 4.2, 4.52], [4.23, 8.64, 7.14], [5.8, 6.83, 2.7], [2.02, 14.12, 5.65], [9.91, 3.86, 6.04], [7.47, 1.31, 1.47], [8.14, 4.67, 13.03]]}}, "density": {"method": "The volume that VASP's r²SCAN+rVV10 gave after the learned potential's quench.", "known_error": "It was about 4% under the measured density in 32 chalcogenide glasses and films.", "g_per_cm3": 5.35}, "thermal_conductivity": {"method": "Calculated by the harmonic theory of Allen and Feldman, in r²SCAN+rVV10 without spin, by our plane-wave PAW DFT code. That relaxed the cell's atoms again at its volume, to 0.003 eV/Å, and found its force constants by perturbation theory, at 300 eV and Γ. They were interpolated to 4×4×4 wavevectors. The long-ranged forces of the Born charges are left out in this cell, where the filled and empty levels at that k-point, which may be a defect's, lie within 0.5 eV, and the levels there are smeared by 0.05 eV. A mode's diffusivity sums its couplings to the others by the heat flux, and we gave that sum's delta function a Gaussian's standard deviation of 0.34 meV, which is four spacings of the lower half of the modes. The modes have Bose–Einstein statistics, and the structure is frozen at every temperature. Anharmonicity, the long free paths of sound waves, any electrons' heat and a film's interfaces are left out.", "known_error": "It usually reads low, and it failed its check on changes. For about 35 chalcogenide glasses and films at room temperature, it gave a median of about 0.75 of the measured value, and 0.6 to 1.15 for eight in ten. Most bulk selenides read about 0.7, as did Ge₂Sb₂Te₅, the best-measured film, while one laboratory's films and two Te-rich glasses mostly read high. It followed the changes among bulk Ge–Ga–Se glasses, but among like tellurides it did worse than assuming none. Other temperatures are unchecked, and many such glasses soften or crystallise below 600 K.", "at_300_k_w_per_m_k": 0.173, "along_x_y_and_z_at_300_k_w_per_m_k": [0.175, 0.172, 0.174], "by_temperature_w_per_m_k": {"100 K": 0.158, "150 K": 0.167, "200 K": 0.17, "250 K": 0.172, "300 K": 0.173, "400 K": 0.174, "500 K": 0.175, "600 K": 0.175}}, "run_times": ["r²SCAN+rVV10 relaxation, perturbation theory and Allen–Feldman sums in our DFT code (100 atoms): 988 s on 16 vCPUs (AMD EPYC)."]}